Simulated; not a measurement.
{"formula": "YbS", "space_group": "Fm-3m", "property": "the elastic constants, and the bulk, shear and Young's moduli", "method": {"name": "small strains, starting from the crystal as relaxed in r²SCAN+D4", "program": "our DFT code", "run_in": "r²SCAN+D4", "as_run": ["Our DFT code strained the relaxed crystal, in r²SCAN+D4."], "in_general": "The cell is strained slightly along each independent direction, its atoms are relaxed, and the elastic constants are read from the stresses, in the ground state's own method and magnetic order. The moduli are Hill's means for a dense polycrystal at 0 K. They say how a perfect crystal gives at first, and nothing of when it yields or breaks. Our DFT code, VASP or ABINIT gives the forces and stresses, and our own scripts fit the constants to them. Outside our DFT code they also relax the atoms, and they correct VASP's stress for its cutoff."}, "notes": ["Our DFT code strained the relaxed crystal, in r²SCAN+D4."], "structure": {"cell": {"a": 5.534}, "sites": [["Yb", "4a", 0, 0, 0], ["S", "4b", 0.5, 0.5, 0.5]], "relaxed_in": "r²SCAN+D4", "starting_structure": "a measured one from the Crystallography Open Database"}, "values": {"bulk_modulus_in_GPa": 70, "shear_modulus_in_GPa": 57, "Young's_modulus_in_GPa": 135}, "notes_on_the_results": {"notes": ["Elastic constants in GPa (atoms relaxed under strains of about 2%): C₁₁ = 187, C₁₂ = 11.1, C₄₄ = 42.6.", "A polycrystal, by Hill's mean: bulk modulus 69.9 GPa, shear modulus 57.2 GPa, Young's modulus 135 GPa, Poisson's ratio 0.18.", "A scan of these strained cells with the program dftd4 found no sharp step in D4."]}, "run_times": {"this_calculation": ["Our DFT code, r²SCAN+D4 relaxation in a fixed cell for the elastic constants, 2 runs (2 atoms, 21×21×21 k-mesh, 1 step): 11 to 12 s each on 16 vCPUs (Intel Xeon).", "Our DFT code, r²SCAN+D4 relaxation in a fixed cell for the elastic constants (2 atoms, 21×21×21 k-mesh, 1 step): 7 s on 4 vCPUs (AMD EPYC).", "dftd4, D4 dispersion coefficients under strain (2 atoms): 1 s on 4 vCPUs (Intel Xeon).", "Together these used 6.7 vCPU-minutes."]}}